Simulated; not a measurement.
{"formula": "Bi4Si3O12", "space_group": "I-43d", "property": "surface energy and band edges", "of": {"face": "(1 1 0)", "termination": "half a plane of O, with half a plane of Bi at 0.58 Å, half a plane of O at 1.11 Å, Si at 1.49 Å, 2 O at 1.71 Å, Bi at 1.80 Å, O at 1.98 Å, O at 2.25 Å, Si at 2.41 Å, O at 2.56 Å, O at 2.83 Å, Bi at 3.00 Å, 2 O at 3.10 Å, Si at 3.32 Å and 2 O at 3.67 Å beneath it as cut"}, "method": {"name": "r²SCAN on a slab, with HSE06 for the band edges that are marked so", "program": "dft", "known_error": "In our tests on ten faces, ionisation energies were on average 0.4 eV off in HSE06 and 0.8 in r²SCAN, and up to 1.1 and 1.7 too low (MgO), and seven faces' affinities 0.3 and 0.4 eV off on average, and up to 0.9 and 1.2; the surface energy is untested."}, "notes": ["The band edges are the crystal's own, and leave out the face's states in the gap.", "The cut isn't flat, but goes round some atoms.", "The cut breaks 16.0 Bi–O (2.18 to 2.60 Å) bonds per nm², for the two new faces together.", "The slab is bare and stoichiometric. A learned potential (PET-OMat) chose its cut and starting positions, from which r²SCAN relaxed it, with its middle held. A reconstruction may have been missed.", "The remaining notes are on the crystal's structure and ground state.", "With spin–orbit coupling a gap in r²SCAN is usually too narrow, so it needn't be nearer the real one than the gap without."], "caution": "Some of these results are doubtful; see the notes after them.", "values": {"surface_energy_J_per_m2": 0.86, "ionisation_energy_eV": 6.67, "electron_affinity_eV": 2.1, "ionisation_energy_hse06_eV": 7.18, "electron_affinity_hse06_eV": 1.85, "gap_at_face_eV": 3.25, "filled_surface_states_above_valence_top_eV": 0.11, "empty_surface_states_below_conduction_bottom_eV": 1.21, "tensile_surface_stress_averaged_over_directions_N_per_m": 0.0, "outer_atoms_move_out_from_slab_middle_A": {"O": -0.29}}, "structure": {"cell": {"a": 10.311}, "sites": [["Bi", "16c", 0.0839, 0.0839, 0.0839], ["Si", "12a", 0.375, 0, 0.25], ["O", "48e", 0.038, 0.1179, 0.6903]], "relaxed_in": "r²SCAN", "starting_structure": "a measured one from the Crystallography Open Database", "slab": {"atoms": 114, "thickness_A": 21.9, "surface_cell": {"a": 8.93, "b": 8.93, "gamma": 109.5}}}, "ground_state": {"method": "r²SCAN", "program": "dft", "energy_above_hull_meV_per_atom": 0, "magnetic_order": "none"}, "notes_on_the_results": {"notes": ["Relaxing moves O atoms by up to 1.2 Å, so the values are of a face that has rearranged, and may no longer end as it was cut.", "The values leave out spin–orbit coupling, which takes the crystal's gap from 4.57 to 3.97 eV, and can move both band edges.", "The remaining notes are on the crystal's structure and ground state.", "The ground state's band edges weren't searched for again with spin–orbit coupling, so its gap with that may be too wide.", "Without spin–orbit coupling, a wide gap in r²SCAN of an oxide of Bi is typically within about 10% of the measured edge of absorption."]}, "run_times": {"this_property": ["The learned potential PET-OMat, first guess at the structure, which DFT may not use (38 atoms): 9 s on 4 vCPUs (Intel Xeon).", "The learned potential PET-OMat, screening and relaxations of candidate slabs, 6 runs: from 10 s (at most 128 atoms) to 11 min (at most 200 atoms, 5 faces) on 16 vCPUs (Intel Xeon), summing to 27 min.", "r²SCAN relaxation in a fixed cell, 4 runs (cell with vacuum): from 3.7 min (76 atoms, 4 k-points, 10 steps) to 75 min (152 atoms, 2 k-points, 26 steps) on 16 vCPUs, summing to 1.8 h.", "r²SCAN relaxation in a fixed cell (228 atoms, 6 k-points, cell with vacuum, 37 steps): 5.9 h on 32 vCPUs (AMD EPYC).", "r²SCAN single point, 10 runs: from 28 s (76 atoms, 4 k-points, cell with vacuum) to 60 min (228 atoms, 6 k-points, cell with vacuum) on 16 vCPUs, summing to 2.9 h.", "r²SCAN single point, 5 runs (38 atoms): from 23 s (20 k-points) to 1.7 min (36 k-points) on 4 vCPUs, summing to 5.0 min.", "r²SCAN single point, 4 runs (cell with vacuum): from 51 min (228 atoms, 24 k-points) to 2.0 h (228 atoms, 4 k-points) on 32 vCPUs, summing to 5.7 h.", "r²SCAN single point with band energies (114 atoms, 9 k-points, bands at 20 k-points, cell with vacuum): 13 min on 16 vCPUs (AMD EPYC).", "r²SCAN single point with band energies (38 atoms, 3×3×3 k-mesh, bands at 1 k-point): 24 s on 4 vCPUs (Intel Xeon).", "r²SCAN single point with band energies (228 atoms, 6 k-points, bands at 14 k-points, cell with vacuum): 48 min on 32 vCPUs (AMD EPYC).", "HSE06 single point with band energies (38 atoms, 3×3×3 k-mesh, bands at 3 k-points): 2.5 min on 16 vCPUs (AMD EPYC).", "HSE06 single point (76 atoms, 4 k-points, cell with vacuum): 41 min on 16 vCPUs (AMD EPYC).", "r²SCAN single point, with its SCF unconverged (228 atoms, 4 k-points, cell with vacuum): 84 min on 16 vCPUs (AMD EPYC).", "Together these used 517 vCPU-hours.", "These runs were for 5 cuts of its faces together."]}}